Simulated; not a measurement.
{"defect": "a vacancy of O", "place": "3.9 Å into the amorphous SiO₂ from interface 1, Si(001) under SiO₂", "stack": "SiO₂ on Si(001) (model 2)", "series": ["the O vacancy in a stack of SiO₂ on Si(001) (model 2), by its depth at interface 1, Si(001) under SiO₂"], "model": "The clean cell has 257 atoms and is 12.2 × 12.2 Å in the plane. It repeats 18 Å of Si and 12 Å of amorphous SiO₂, with no vacuum. In the plane the Si has r²SCAN's lattice constant (a = 5.444 Å). The film is one small, fully bonded network of about 2.2 g/cm³, which stands in for the glass. The channel's atoms with one, two and three bonds to O number 5, 4 and 3 at interface 1, and 3, 4 and 5 at interface 2. The cell is one of 48 networks that were annealed by switching bonds under a model of springs, with six H atoms on chosen sorts of site. The learned potential PET-MAD relaxed the lowest, and r²SCAN chose among eight for a low energy, a clean gap, a small field in the channel and a usual density. The cell was aged until 47 anneals and pushes with PET-MAD proposed nothing that r²SCAN put 0.01 eV lower. r²SCAN then relaxed its atoms and its period. A real interface has many local structures, and this is only one.", "method": "Plane-wave PAW DFT in our DFT code, with waves that fade out about a cutoff of 510 eV and end at 561, the one k-point (¼, ¼, ¼) and 0.01 eV of Gaussian smearing. The meta-GGA r²SCAN and the screened hybrid HSE06 each relaxed all the atoms, at a fixed lattice. The learned potential PET-MAD, which knows no charge, relaxed 48 starts near this site and proposed 12 forms. Rough neutral single points, and then the relaxed states' orbitals, suggested which charges could be stable with the Fermi level between about -1.6 and 2.7 eV on HSE06's scale below. No charge past ±4 was tried, nor past ±2 in a cell that differs from the clean one only by an O atom or an added H. r²SCAN relaxed the likeliest forms, and some that were built by rule, with the charge +2 or 0. In each charge that it held, it also relaxed any new form among the lowest two that another learned potential found from those forms and 32 or more distortions. That search had two rounds, whose starts and forms are counted together, repeats included. The second had more and other distortions, and handed up to twice as many forms to r²SCAN. HSE06 relaxed the lowest of them and further starts, with the charge 0. Each charge's lowest state was then solved again, in every functional, with a free spin and a search for lower electronic states. A charge counts only if it stays at the defect. Its periodic images are removed by this study's own solution of Komsa and Pasquarello's model, with a Gaussian charge and a fitted dipole between layers of calculated permittivity, lined up at the far atoms. As a check, HSE06 relaxed each state again in a cell of twice the area, without that search. A layer's band edges are calculated apart, in the same functional on a k-mesh, and lined up by the potential at its inner atoms. They are the bulk material's, and lack a thin layer's confinement, though a monolayer's are those of the lone sheet. A crystal's have r²SCAN's shift from spin–orbit coupling, which nothing else has, and a glass's lie in the tails of its bands. No energy has vibrations or temperature.", "known_errors": "Against 10 measured levels of dangling bonds at Si and SiC under SiO₂, HSE06 was 0.58 eV off on average (28% of the gap). That failed our check, as it did no better between like cases than predicting no change. On Si its +1/0 levels were on average 0.31 eV too low (28%), and its 0/−1 levels 0.13 eV too high (12%). On SiC those of a C adatom over a second-layer C, which may not be the measured centre, were 2.01 eV too high (62%). Against 46 measured levels of main-group defects in bulk crystals, placed in the middle of such stacks' channels, HSE06 gave a value for 43, and was 0.13 eV off on average (7% of the gap). That missed our marks, but beat predicting no change between like cases. Against 24 measured levels of transition metals placed likewise, HSE06 was 0.18 eV off on average (13% of the gap). That passed our check. Against 9 measured levels in insulators, which are less surely assigned, HSE06 gave a value for 7, and was 0.54 eV off on average (8% of the insulator's calculated gap), mostly too low. That missed our marks, but beat predicting no change between like cases. Against 36 measured valence offsets at insulators, HSE06 was 0.73 eV off on average (36% of their size), mostly too low. That missed our marks, but beat predicting no change between like cases. HSE06's isotropic hyperfine couplings were a median of 22% from 9 measured ones. That missed our marks, but beat predicting no change between like cases. This stack's HSE06 barrier for holes from Si into amorphous SiO₂, as a mean over its interfaces, is 0.73 eV (16%) under the median of 4 laboratories' measurements. This stack's HSE06 barrier for electrons from the valence edge of Si into amorphous SiO₂, as a mean over its interfaces, is 0.51 eV (12%) under the median of 2 laboratories' measurements. A 4×4 k-mesh moved r²SCAN's formation energies of seven defects by up to 0.03 eV (about 1%) in a stack on Si that is 12 Å wide, and a Si vacancy's by 0.18 eV (about 5%) in one of 11 Å. The search for forms had one round unless the method says two, and it can miss a lower one, above all in a glass. After one round, a harder search put some charge over 0.1 eV lower in r²SCAN in 18 of 70 random defects, by 0.55 eV on average (19% of those formation energies) and up to 1.3. After two, a third round did so in 8 of 50 others, by 0.47 eV on average (23% of those formation energies) and up to 1.0. A state with fewer than two unpaired electrons had our DFT code's light search for lower electronic states, and its standard one lowered none of 180 such states. In 139 defects, VASP's r²SCAN levels on the same structures differed by 0.02 eV on average (0.8% of the first layer's HSE06 gap).", "notes": ["Other charges were tried only in r²SCAN, which gave none that HSE06 took up. This cell can't show a shallow level.", "The defect may have further levels in its own layer's wider gap, since a charge whose orbital lies in the bands of Si can't be kept on it here."], "conventions": "Edges, levels and orbitals count from each functional's own valence edge of Si, where that layer comes nearest to the defect. A formation energy has the Fermi level there, and exchanges atoms with O₂ molecules. Atoms keep their numbers in the clean stack. The near atoms' places count from the defect's centre, with z across the layers. Each is at its periodic image nearest that, so a bond may cross the cell's edge. An IAO charge is an atom's charge in our DFT code's intrinsic atomic orbitals.", "the_site_in_the_clean_stack_in_HSE06": {"atoms": [{"atom": "O235", "bonds_angstrom": ["Si 1.601", "Si 1.603"], "bond_angles_degrees": [148.5], "iao_charge": -0.92}], "distances_between_its_neighbours_angstrom": [3.08]}, "band_edges_eV": {"HSE06": {"Si": {"valence": 0.0, "conduction": 1.13}, "amorphous SiO₂": {"valence": -3.77, "conduction": 3.71}}, "HISS": {"Si": {"valence": 0.0, "conduction": 1.41}, "amorphous SiO₂": {"valence": -4.26, "conduction": 4.28}}, "TASK": {"Si": {"valence": 0.0, "conduction": 1.0}, "amorphous SiO₂": {"valence": -3.52, "conduction": 4.98}}, "r²SCAN": {"Si": {"valence": 0.0, "conduction": 0.76}, "amorphous SiO₂": {"valence": -3.17, "conduction": 3.19}}, "G₀W₀ from HSE06, in the bulk crystal, on HSE06's scale, with no like correction to the defect's levels": {"known_error": "G₀W₀'s edges aren't shown to be better than the hybrids'. It has no vertex terms or vibrations, its gap of Si is 1.41 eV, or 26% over the 1.12 measured at room temperature, and a start from r²SCAN made seven crystals' gaps 6 to 15% narrower.", "Si": {"valence": -0.55, "conduction": 0.86}}}, "lowest held charges as the Fermi level rises through the gap of Si": {"HSE06": ["0"], "HISS": ["0"], "TASK": ["0"], "r²SCAN": ["0"]}, "charge_states": [{"charge": "0", "formation_energy_eV": {"HSE06": 5.34, "HISS": 5.78, "r²SCAN": 5.5}, "in_HSE06": {"net_spin_moment_mu_B": 0, "atoms": [{"atom": "Si154", "bonds_angstrom": {"O191": 1.623, "O189": 1.624, "O201": 1.64, "Si163": 2.426}, "bond_angles_degrees": [101.0, 103.5, 107.2, 110.7, 114.7, 119.4], "iao_charge": 1.4, "iao_charge_in_the_clean_stack": 1.85}, {"atom": "Si163", "bonds_angstrom": {"O207": 1.615, "O198": 1.618, "O218": 1.623, "Si154": 2.426}, "bond_angles_degrees": [103.9, 104.0, 106.1, 106.6, 116.1, 118.9], "iao_charge": 1.41, "iao_charge_in_the_clean_stack": 1.86}], "distances_across_the_defect_angstrom": {"Si154–Si163": 2.43}, "new_bonds_angstrom": {"Si154–Si163": 2.43}, "largest_move_of_a_host_atom_angstrom": {"within 5 Å": 0.45, "beyond": 0.22}, "included_correction_for_periodic_images_eV": 0.0, "near_atoms_angstrom": {"Si154": [-0.38, -0.77, -0.95], "Si163": [-0.31, 1.19, 0.48], "O201": [0.16, -2.2, -0.37], "O198": [1.05, 1.52, 1.29], "O191": [0.42, -0.61, -2.36], "O189": [-1.96, -0.84, -1.31], "O218": [-1.48, 1.29, 1.6], "O207": [-0.51, 2.46, -0.5], "O184": [0.79, 0.02, 3.37], "Si3": [1.45, 1.41, 2.84], "O230": [-2.77, -0.72, 2.44], "Si148": [-2.86, 0.89, 2.3], "Si7": [0.63, -3.64, -0.99], "Si161": [-3.38, -0.56, -2.03], "Si131": [1.32, -0.7, -3.71], "Si170": [-0.04, 4.0, -0.61], "O221": [2.8, -0.14, -3.28]}}, "change of HSE06's formation energy in a cell of twice the area, eV": -0.03}], "to_add_to_HSE06's_formation_energies_eV": {"with O from amorphous SiO₂ that is in equilibrium with the element Si": -4.29}, "charges_tried_and_not_held": {"r²SCAN": {"+2": "a hole lay in the stack's own filled states, wholly or in part"}}, "agreement_of_the_functionals": {"formation_energies_of_one_sign": "1 of 1"}, "run_times": ["r²SCAN relaxation in our DFT code, 7 runs (256 to 257 atoms): 65 to 184 s each on 16 vCPUs (AMD EPYC, Intel Xeon).", "search of the defect's forms with the learned potential PET-MAD, 2 runs (256 atoms): 259 to 317 s each on 16 vCPUs (AMD EPYC, Intel Xeon).", "r²SCAN single point with a search for lower states in our DFT code, 2 runs (256 to 257 atoms): 113 to 173 s each on 16 vCPUs (AMD EPYC, Intel Xeon).", "r²SCAN rough single points on the proposed forms in our DFT code, 4 runs (256 atoms): 95 to 123 s each on 16 vCPUs (Intel Xeon).", "relaxations with a learned potential, and not DFT, 2 runs (256 atoms): 6 to 12 s each on one shared H100.", "HSE06 relaxation in our DFT code, 3 runs (256 to 513 atoms): 14 to 46 s each on one H200.", "HSE06 single point with a search for lower states in our DFT code, 2 runs (256 to 257 atoms): 37 s each on one H200.", "HISS single point with a search for lower states in our DFT code, 2 runs (256 to 257 atoms): 46 to 61 s each on one H200.", "TASK single point with a search for lower states in our DFT code, 2 runs (256 to 257 atoms): 122 to 123 s each on 16 vCPUs (AMD EPYC).", "HSE06 relaxation in our DFT code (514 atoms): 777 s on 60 vCPUs (Intel Xeon)."]}